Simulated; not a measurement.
{"formula": "ZnS", "space_group": "P6_3mc", "property": "spontaneous polarisation and its reversal", "method": {"name": "r²SCAN, by the Berry phase along a path from a relaxed non-polar structure, at 0 K", "program": "The DFT code, with our own scripts for that structure, the path, the branch and the barrier", "known_error": "The error of these figures isn't known, since our tests against measurement counted no such run."}, "notes": ["The search can miss a real ferroelectric, as in our tests it did NaNO₂, which reverses by turning its groups.", "The remaining notes are on the crystal's structure and ground state.", "The gap in r²SCAN is typically 20 to 30% too narrow, by our tests."], "caution": "Some of these results are doubtful; see the notes after them.", "structure": {"cell": {"a": 3.809, "c": 12.466}, "sites": [["Zn", "2a", 0, 0, 0], ["Zn", "2b", "1/3", "2/3", 0.2499], ["S", "2a", 0, 0, 0.1871], ["S", "2b", "1/3", "2/3", 0.4375]], "relaxed_in": "r²SCAN", "starting_structure": "a measured one from the Crystallography Open Database"}, "values": {"spontaneous_polarisation_μC_per_cm2": null, "switching_barrier_upper_bound_meV_per_atom": null, "polar_well_depth_upper_bound_meV_per_atom": null, "ideal_switching_field_upper_bound_MV_per_cm": null}, "ground_state": {"method": "r²SCAN", "program": "dft", "energy_above_hull_meV_per_atom": 0, "magnetic_order": "none"}, "notes_on_the_results": {"notes": ["This run failed a check, so its figures are only in these notes, as calculated, and aren't given as values. The route that was found is so long and so high that it says little of the crystal's own polarisation.", "The polarisation came out as 63.7 μC/cm², along +c. The polarisation is the change from the reference, a non-polar structure halfway to the reversed crystal, on the one branch that the Berry phase follows over 10 points of a path from there to the crystal, which are interpolated and not relaxed. It is the charge that this route carries, and one that moves other atoms, or turns whole molecules, can give another size or the opposite sign.", "Relaxed with its symmetry held, the reference has space group C2/c, and came out 472 meV per atom above the crystal.", "With its own axes and origin, it has a = 3.855 Å, b = 7.814 Å, c = 10.592 Å and beta = 99.92°, with Zn at 4c (0.25, 0.25, 0), Zn at 4e (0, 0.0359, 0.25), S at 4a (0, 0, 0) and S at 4e (0, 0.7146, 0.25).", "From the reference to the crystal, the crystal's sites move along the polarisation by Zn1 +0.78, Zn2 +0.78, S1 0.00 and S2 0.00 Å, measured from the mean of the S atoms. The largest shift in any direction is 0.97 Å, of Zn.", "Barrier to reversal: 472 meV per atom, since the reference is the top of the path. Another route could be easier.", "Ideal switching field: 199 MV/cm, from the path's steepest slope of the energy against the polarisation, with the whole crystal turning over at once. Real crystals switch at far lower fields, by moving the walls between domains, if they don't break down first.", "The path has a gap at every point that was calculated, and the reference's is 0.32 eV.", "Another reference, in space group Cmce, lies 160 meV per atom above the crystal, so the polar well is at most that deep. Its unrelaxed path's barrier is 549 meV per atom. It gives the same polarisation.", "The search found only far references, which take a large shear, or a shift of over 1.2 Å for some atom or 0.56 Å as a root mean square. A real crystal may well not switch by so long a route.", "A path with a barrier of over 300 meV per atom doesn't show that a field could reverse the crystal."]}, "run_times": {"this_property": ["The learned potential PET-OMat, screening of polarisation-switching paths (8 atoms, 2 paths): 14 s on 4 vCPUs (Intel Xeon).", "r²SCAN relaxation, 2 runs (8 atoms): 14 s (60 k-points, 10 steps) and 24 s (72 k-points, 16 steps) on 4 vCPUs (AMD EPYC).", "r²SCAN relaxation, 2 runs (8 atoms): 7 s (128 k-points, 5 steps) and 10 s (300 k-points, 4 steps) on 16 vCPUs (AMD EPYC).", "r²SCAN single point (8 atoms, 300 k-points): 11 s on 4 vCPUs (AMD EPYC).", "r²SCAN single point with band energies, 4 runs (8 atoms): from 7 s (48 k-points, bands at 23 k-points) to 12 s (48 k-points, bands at 85 k-points) on 4 vCPUs (AMD EPYC), summing to 35 s.", "r²SCAN single point with band energies (8 atoms, 147 k-points, bands at 223 k-points): 6 s on 16 vCPUs (AMD EPYC).", "r²SCAN single point with Berry-phase polarisation, 18 runs (8 atoms): from 14 s (98 k-points) to 73 s (484 k-points) on 4 vCPUs (AMD EPYC), summing to 11 min.", "r²SCAN single point with Berry-phase polarisation, 3 runs (8 atoms, 484 k-points): 21 to 22 s each on 16 vCPUs (AMD EPYC), summing to 64 s.", "Together these used 72 vCPU-minutes."]}}